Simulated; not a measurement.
{"formula": "RbSn2(PO4)3", "space_group": "R-3", "property": "point defect", "of": {"defect": "C on O's site", "site": ["O", "18f", 0.0392, 0.2174, 0.1965]}, "method": {"name": "HSE06 supercell at one k-point, with the atoms held where r²SCAN left them after a search in PBEsol, and corrected for its size", "program": "VASP 6.6.1, with our DFT code for the band gap and the permittivities, and pydefect 0.10.1 for the correction"}, "notes": ["Only the nearest neighbours are listed, so longer bonds may be left out.", "The remaining notes are on the crystal's structure and ground state.", "The gap in r²SCAN is typically 20 to 30% too narrow, by our tests."], "caution": "Some of these results are doubtful; see the notes after them.", "structure": {"cell": {"a": 8.332, "c": 24.115}, "sites": [["Rb", "3a", 0, 0, 0], ["Rb", "3b", 0, 0, 0.5], ["Sn", "6c", 0, 0, 0.1493], ["Sn", "6c", 0, 0, 0.3443], ["P", "18f", 0.0017, 0.2894, 0.2505], ["O", "18f", 0.0299, 0.8265, 0.0955], ["O", "18f", 0.0392, 0.2174, 0.1965], ["O", "18f", 0.0743, 0.8557, 0.3964], ["O", "18f", 0.0896, 0.8593, 0.7042]], "relaxed_in": "r²SCAN", "starting_structure": "a measured one from the Crystallography Open Database"}, "values": {"host_band_gap_eV": 5.7, "stable_charges": [2, -1, -2], "transition_levels": [{"charges": "+2/-1", "above_valence_band_eV": 3.3, "below_conduction_band_eV": 2.4}, {"charges": "-1/-2", "above_valence_band_eV": 4.74, "below_conduction_band_eV": 0.96}]}, "ground_state": {"method": "r²SCAN", "program": "our DFT code", "energy_above_hull_meV_per_atom": 0, "magnetic_order": "none"}, "notes_on_the_results": {"notes": ["Charges from +2 to −2 were calculated, in a supercell of 108 atoms whose images lie 9.4 Å apart. There, at one mean-value k-point, away from Γ, VASP relaxed 18 defect structures with PBEsol, and then, with r²SCAN, the best at each charge that the defect held. A relaxation stops, often at its first step in the second functional, once it is predicted to gain under 4 meV more in the first or 8 meV in the second, and that gain is counted. One that runs out of steps may have up to 50 meV left. The size correction (after Kumagai and Oba) uses a static permittivity of 6.7. Of three sites it is on the one that is lowest at a charge of −2, by 1.03 and 1.10 eV in PBEsol. Its other charges were started only there, and on another site its levels may differ. Of the four sites that O has, only three were calculated.", "VASP then ran HSE06 on five of the defect's structures and on the perfect cell, with the atoms held. Those are the states that were stable in r²SCAN or might become so, and the hybrid hasn't tested any other charge. The valence-band top is the perfect cell's highest level, moved by r²SCAN's step from its k-point to the true top, and the gap of 5.7 eV is HSE06's by our DFT code. These values leave out spin–orbit coupling, which hardly changes the ground state's gap.", "As the Fermi level rises through the gap, the defect's charge goes from +2 to −1, then −2. (+2/−1) lies 3.30 eV above the valence-band top and 2.40 eV below the conduction-band bottom. It takes more than one electron at once (negative U), and there the charge +1 lies 0.46 eV higher and 0 lies 0.13 eV higher. (−1/−2) lies 4.74 eV above the valence-band top and 0.96 eV below the conduction-band bottom.", "Counting from the valence-band top, the study from r²SCAN's energies, in the same gap, has (+2/−1) at 3.13 eV; (−1/−2) at 4.83 eV.", "At a charge of −2, it has 1 P at 1.69 Å and 2 Sn at 2.08 to 2.25 Å, where O had 1 P at 1.53 Å and 1 Sn at 2.02 Å, and lies 0.9 Å off the site, and one O atom has moved 0.7 Å away from the defect's site. At a charge of −1, with one unpaired electron and 77% of the atoms' spin on one C, it has 1 P at 1.75 Å and 2 Sn at 2.15 to 2.41 Å, where O had 1 P at 1.53 Å and 1 Sn at 2.02 Å, and lies 0.9 Å off the site. At a charge of +2, it has 2 O at 1.39 to 1.43 Å and 1 Sn at 2.13 Å, where O had 1 P at 1.53 Å and 1 Sn at 2.02 Å (of which 1 P is now 1.96 Å away), and lies 1.3 Å off the site, and 3 O atoms have moved 0.7 to 0.8 Å off their sites.", "HSE06 often makes so wide a gap too narrow, by a few tenths of an eV or, in the widest, by over 2 eV, so levels may lie further from one edge or both than is given, and one just inside the true gap may be missed."], "on_the_method": {"known_error": "Only two deep acceptors' levels were checked, which were 0.06 and 0.13 eV deeper than measured."}}, "run_times": {"this_property": ["Our DFT code, r²SCAN single point (36 atoms, 25 k-points): 11 s on 4 vCPUs (AMD EPYC).", "Our DFT code, HSE06 single point (36 atoms, 16 k-points): 59 s on 16 vCPUs (AMD EPYC).", "Our DFT code, r²SCAN single point with band energies (36 atoms, 50 k-points, bands at 4 k-points): 9 s on 16 vCPUs (AMD EPYC).", "Our DFT code, r²SCAN DFPT Γ-point phonons, permittivity and Born charges with their ground state (36 atoms, 25 k-points, further k-points of its own for the field's response): 83 s on 16 vCPUs (AMD EPYC).", "pydefect, finite-size charge corrections, 22 runs: 2 to 4 s each on 4 vCPUs (AMD EPYC), summing to 62 s.", "Its runs, timed or not, include those on the perfect crystal, and the semilocal search for the defect's structures."]}}